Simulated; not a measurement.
{"formula": "Zr3Rh2Cu", "space_group": "Cmmm", "property": "electric field gradients and quadrupole couplings", "method": {"name": "r²SCAN", "program": "dft", "known_error": "In our tests on 74 crystals, 83 quadrupole couplings of various elements lay typically 10% from the measured ones, and within 25% four times in five, though small ones can be far off."}, "notes": ["The gradients are for atoms at rest. Vzz is the tensor's principal value of largest size. A coupling is the size of eQVzz/h, for the isotope's tabulated quadrupole moment Q (Stone, IAEA, INDC(NDS)-0833, 2021). A site's number counts its element's sites in the structure's order."], "caution": "Some of these results are doubtful; see the notes after them.", "structure": {"cell": {"a": 4.575, "b": 13.891, "c": 3.31}, "sites": [["Zr", "2a", 0, 0, 0], ["Zr", "4i", 0, 0.3349, 0], ["Rh", "4j", 0, 0.1675, 0.5], ["Cu", "2c", 0.5, 0, 0.5]], "relaxed_in": "r²SCAN", "starting_structure": "a calculated one from the Alexandria database"}, "values": {"sites": {"Zr1": {"Vzz_1e21_V_per_m2": -3.16, "asymmetry": 0.89, "isotope": "91Zr", "quadrupole_coupling_size_MHz": 13.4, "highest_NQR_line_MHz": 3.62}, "Zr2": {"Vzz_1e21_V_per_m2": 1.42, "asymmetry": 0.76, "isotope": "91Zr", "quadrupole_coupling_size_MHz": 6.06, "highest_NQR_line_MHz": 1.67}, "Rh": {"Vzz_1e21_V_per_m2": -2.31, "asymmetry": 0.88}, "Cu": {"Vzz_1e21_V_per_m2": -2.6, "asymmetry": 0.03, "Vzz_axis": "along c", "isotope": "63Cu", "quadrupole_coupling_size_MHz": 13.8, "highest_NQR_line_MHz": 6.92}}}, "ground_state": {"method": "r²SCAN", "program": "dft", "energy_above_hull_meV_per_atom": 57, "magnetic_order": "none"}, "notes_on_the_results": {"notes": ["By Löwdin's projections, Cu's d orbitals hold 9.67 electrons, and dxy + dx²−y² − (dxz + dyz)/2 − dz² is 0.00, with z along the axis of Vzz. These counts move charge from anions to cations, so they compare only between sites with like neighbours, and to about 0.03 electron. A positive imbalance makes Vzz more positive, but uneven p orbitals, which aren't counted, often outweigh it.", "At Zr1, Zr2 and Rh, a coarser mesh of k-points may change the gradient by up to a quarter, or by 0.04 × 10²¹ V/m² where it is small.", "Where the asymmetry is near 1, Vzz's sign and axis say little."]}, "run_times": {"this_property": ["r²SCAN single point with electric field gradients (6 atoms, 3,900 k-points): 18 s on 16 vCPUs (AMD EPYC).", "r²SCAN single point with electric field gradients (6 atoms, 1,800 k-points): 36 s on 4 vCPUs (AMD EPYC).", "r²SCAN single point (6 atoms, 864 k-points): 25 s on 4 vCPUs (AMD EPYC).", "Together these used 8.9 vCPU-minutes."]}}